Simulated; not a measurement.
{"material": "amorphous SiO₂/largely crystalline HfO₂ with an oxide layer of 75% Ti and 25% Tc", "family": "dipole layers between amorphous silica and largely crystalline hafnia", "design": {"dopant": "Tc", "codopant": "Ti", "share": 75}, "added_cations_1e14_per_cm2": {"Tc": 1.81, "Ti": 5.44}, "method": "Learned potentials made this structure. NEP89 quenched the two films, and PET-MAD relaxed them, and then, with every mass set to 25 u, melted the middle of the stack at 5000 K, held it at 3200 K for 4.5 ps, cooled it to 1400 K in 9 ps and then to 100 K, and relaxed it. r²SCAN at 500 eV (PAW, Γ point, dipole correction) then relaxed it for up to 12 steps, towards 0.12 eV/Å. Atoms tagged 0 stayed where the potentials put them, and those tagged 2 moved as one body. The undoped stacks' and crystalline oxides' values were calculated beforehand in the DFT code, with the same PAW files. A threshold shift is the vacuum step of a blank, which is the same stack with a layer of HfO₂, less this stack's. In trials with Tc alone, no chain of bonds joined the silica to the hafnia in 8 of 11 cells. The shift of such a cell is that of two separate faces with the oxide between them, and not of a bonded gate stack.", "check_against_measurements": "This method missed its check: for six elements, differences between mean shifts were 0.32 V off, where 0.25 was allowed and predicting no change gives 0.44. That supports a large change's direction, and not its size. The other quantities are unchecked. No measured shift was compared for Tc. Measured with Ti alone, in other stacks: about +0.25 V for 1 nm of its oxide (Maeng et al., Applied Physics Letters 96, 082905, 2010).", "limits": "There is no silicon channel, gate metal or fixed charge, and the layer was put at the interface by hand. The potentials have no explicit long-range electrostatics. PET-MAD's energies favour large dipoles more than r²SCAN's do, so it probably exaggerates differences between layers. The slab's free faces can set its gap. The melt's height is fixed by an assumed volume for each oxide, which the added thickness mostly repeats.", "note": "This is one small glass. Its step scatters from glass to glass by 0.6 to 1.2 V, depending on the layer, so only the mean of many is a prediction. A state's shares are as the DFT code divides it among the atoms, and another division would give other shares.", "zero_of_the_shifts": "The blank only adds HfO₂ to HfO₂, which should shift nothing, yet its vacuum step lies 0.26 ± 0.05 V from that of the stack with no layer, for an unknown cause. So the zero of these shifts is unsure by about that much, and those from the blank were mostly more negative than the measured ones.", "threshold_shift_of_all_cells_V": {"mean": -0.349, "standard_error": 0.079, "cells": 114, "mean_from_the_stack_with_no_layer": -0.101}, "r2SCAN": {"vacuum_step_hafnia_less_silica_eV": -1.391, "slab_gap_eV": 0.933, "highest_filled_state_shares": {"Si": 0.0, "O": 0.95, "Hf": 0.05, "Ti": 0.0, "Tc": 0.0}, "lowest_empty_state_shares": {"Si": 0.01, "O": 0.48, "Hf": 0.01, "Ti": 0.02, "Tc": 0.48}, "threshold_shift_V": -0.214, "largest_force_left_eV_per_angstrom": 1.024, "dopants": {"Tc": {"effective_coordination_number": 4.12, "oxygen_bond_angstrom": 1.748, "share_of_its_oxygens_on_Si": 0.33, "share_of_its_oxygens_on_Hf": 0.22}, "Ti": {"effective_coordination_number": 4.29, "oxygen_bond_angstrom": 1.864, "share_of_its_oxygens_on_Si": 0.13, "share_of_its_oxygens_on_Hf": 0.78}}, "Si_O_Si_bridges": 43, "oxygens_on_one_Si": 10, "O_O_bonds": 0}, "structure_from_the_learned_potentials": {"cell_angstrom": [10.5, 10.5, 30.0], "elements": "Si Si O O Si O O Si O Si Si Si O O O O Si Si O O O O Si O O O O O Si O Si O O O O O Si O Si O Si O O O O O O O O O Si O Si Si Si Si O Si O O O O O Si Si O O O O O O Si O Hf O Hf O O O O O O O O O Hf O Hf Hf O O O O O O Hf Hf O Hf Hf O O O O O O Hf Hf O Hf Hf Hf O O Hf O Hf O O Hf O Hf O O Hf Hf O Hf O O O O O O Hf O O O O Hf O Hf O O O O O O Ti O Tc Tc O O O O Ti Ti O O Ti O O O O O O Ti O O Ti", "tags": "011000010001101000101101010110100101011010111000000101110001111011010101222121111121211212211212111121122221112122212222222212112221112211221111111111111111111111111111111", "positions_angstrom": [[4.136, 7.156, 6.473], [10.24, 9.783, 13.055], [10.307, 3.606, 12.761], [8.192, 3.64, 8.792], [0.783, 10.255, 6.125], [3.46, 0.611, 9.157], [5.888, 6.121, 8.692], [4.11, 6.412, 11.751], [10.328, 5.417, 8.07], [1.398, 2.364, 6.619], [1.23, 7.497, 6.044], [9.395, 4.952, 12.537], [0.122, 8.876, 11.76], [1.045, 3.868, 6.195], [2.802, 2.707, 10.414], [9.166, 0.664, 8.99], [3.33, 0.616, 7.55], [4.938, 7.411, 9.089], [0.868, 7.094, 17.606], [4.761, 0.127, 7.011], [5.775, 1.04, 12.581], [4.385, 0.315, 16.966], [5.347, 4.935, 7.67], [3.204, 0.281, 11.729], [4.253, 4.158, 8.579], [0.84, 9.772, 14.208], [7.31, 9.97, 7.226], [1.202, 6.75, 10.21], [10.463, 7.411, 11.11], [4.71, 5.647, 6.354], [8.57, 3.366, 10.33], [0.608, 2.029, 8.0], [0.932, 1.259, 5.49], [1.094, 0.681, 10.222], [3.703, 7.352, 8.032], [3.715, 5.068, 10.997], [5.804, 9.42, 7.294], [5.317, 3.096, 10.916], [7.664, 3.706, 14.466], [8.168, 1.87, 6.845], [10.491, 1.501, 9.393], [9.794, 10.191, 6.722], [9.92, 0.829, 12.654], [7.671, 2.361, 11.239], [5.472, 6.453, 12.654], [0.265, 6.257, 5.601], [1.03, 7.616, 7.674], [5.348, 8.243, 6.226], [2.071, 10.156, 7.144], [5.714, 8.797, 8.798], [7.937, 3.423, 7.218], [10.059, 2.758, 10.278], [8.584, 0.428, 7.468], [2.646, 1.078, 10.453], [4.035, 3.734, 10.168], [5.354, 7.311, 14.036], [6.418, 3.913, 7.041], [10.377, 4.962, 6.508], [2.784, 7.264, 5.616], [4.357, 7.511, 10.593], [2.947, 6.633, 12.9], [8.587, 4.763, 11.137], [0.649, 1.99, 14.678], [0.256, 6.779, 8.839], [6.282, 2.494, 12.08], [10.076, 6.406, 12.319], [2.973, 2.084, 6.92], [9.528, 7.458, 9.72], [0.846, 8.879, 5.274], [8.43, 5.019, 13.838], [8.918, 4.305, 6.263], [10.021, 2.2, 13.564], [3.597, 0.442, 24.662], [10.217, 7.44, 23.198], [6.083, 2.19, 22.898], [8.553, 5.516, 20.645], [6.08, 5.689, 22.906], [7.643, 9.527, 19.074], [3.011, 3.936, 13.613], [7.504, 3.966, 16.045], [8.216, 7.059, 17.132], [4.853, 8.818, 13.75], [0.832, 9.188, 22.906], [9.702, 5.757, 18.994], [0.829, 5.69, 22.912], [3.719, 5.796, 20.511], [7.529, 1.045, 20.612], [2.304, 2.191, 24.29], [1.8, 0.56, 15.434], [8.845, 3.939, 24.667], [8.806, 2.195, 22.703], [6.882, 7.363, 14.677], [5.984, 1.881, 18.515], [3.559, 2.197, 22.706], [0.004, 8.784, 19.223], [10.216, 3.94, 23.195], [2.695, 2.986, 20.455], [8.936, 2.373, 18.237], [0.961, 6.778, 19.715], [3.922, 2.238, 17.748], [6.082, 9.189, 22.903], [3.43, 6.593, 18.644], [9.903, 3.979, 21.153], [3.557, 9.188, 22.71], [3.595, 3.939, 24.665], [8.803, 5.689, 22.71], [2.303, 5.688, 24.295], [3.772, 9.048, 20.56], [0.431, 0.276, 17.164], [9.029, 9.162, 20.518], [2.302, 9.188, 24.294], [9.178, 2.27, 20.338], [8.845, 0.442, 24.657], [8.844, 7.44, 24.668], [7.552, 9.188, 24.291], [10.018, 7.287, 21.118], [10.22, 0.44, 23.19], [6.404, 3.938, 24.716], [3.554, 5.689, 22.708], [7.554, 2.191, 24.287], [3.594, 7.439, 24.663], [4.97, 0.44, 23.192], [6.406, 0.442, 24.716], [1.154, 3.938, 24.722], [4.433, 5.723, 17.168], [7.552, 5.688, 24.293], [3.324, 1.443, 19.513], [6.93, 3.615, 17.94], [1.157, 0.441, 24.716], [1.154, 7.442, 24.726], [6.404, 7.44, 24.719], [9.986, 0.415, 21.006], [4.88, 7.427, 21.059], [5.0, 0.174, 21.055], [4.966, 3.939, 23.191], [8.806, 9.186, 22.708], [6.165, 5.603, 18.352], [5.23, 7.737, 16.989], [0.832, 2.192, 22.903], [4.966, 7.438, 23.192], [0.98, 5.571, 14.311], [6.771, 7.679, 18.437], [8.168, 9.496, 16.221], [2.625, 9.375, 18.816], [8.864, 9.02, 13.667], [2.393, 9.118, 16.355], [2.749, 5.058, 16.09], [2.095, 2.137, 16.88], [0.263, 2.53, 17.646], [4.418, 6.367, 15.025], [2.641, 5.382, 14.347], [8.418, 8.169, 15.244], [7.601, 7.256, 20.232], [5.084, 3.735, 16.931], [3.501, 0.801, 14.419], [1.829, 5.059, 20.435], [3.999, 9.179, 17.398], [6.248, 0.391, 19.644], [2.343, 7.603, 20.856], [10.489, 4.283, 16.969], [4.367, 0.026, 13.113], [6.405, 3.428, 13.432], [3.415, 3.919, 18.835], [7.64, 3.898, 19.91], [5.189, 9.165, 19.024], [4.431, 3.994, 21.112], [9.876, 7.235, 15.394], [9.96, 6.021, 17.161], [0.736, 2.54, 19.375], [8.587, 2.378, 14.298], [1.086, 9.22, 17.762]]}, "structure_after_r2SCAN": {"cell_angstrom": [10.5, 10.5, 30.0], "elements": "Si Si O O Si O O Si O Si Si Si O O O O Si Si O O O O Si O O O O O Si O Si O O O O O Si O Si O Si O O O O O O O O O Si O Si Si Si Si O Si O O O O O Si Si O O O O O O Si O Hf O Hf O O O O O O O O O Hf O Hf Hf O O O O O O Hf Hf O Hf Hf O O O O O O Hf Hf O Hf Hf Hf O O Hf O Hf O O Hf O Hf O O Hf Hf O Hf O O O O O O Hf O O O O Hf O Hf O O O O O O Ti O Tc Tc O O O O Ti Ti O O Ti O O O O O O Ti O O Ti", "tags": "011000010001101000101101010110100101011010111000000101110001111011010101222121111121211212211212111121122221112122212222222212112221112211221111111111111111111111111111111", "positions_angstrom": [[4.136, 7.156, 6.473], [10.549, 9.974, 13.016], [10.368, 3.782, 12.624], [8.192, 3.64, 8.792], [0.783, 10.255, 6.125], [3.46, 0.611, 9.157], [5.888, 6.121, 8.692], [4.202, 6.425, 11.776], [10.328, 5.417, 8.07], [1.398, 2.364, 6.619], [1.23, 7.497, 6.044], [9.388, 5.077, 12.451], [0.311, 8.942, 11.783], [1.045, 3.868, 6.195], [2.822, 2.725, 10.431], [9.166, 0.664, 8.99], [3.33, 0.616, 7.55], [4.938, 7.411, 9.089], [0.86, 7.657, 17.917], [4.761, 0.127, 7.011], [5.856, 0.977, 12.404], [3.937, 0.956, 16.796], [5.347, 4.935, 7.67], [3.162, 0.283, 11.705], [4.253, 4.158, 8.579], [1.182, 10.086, 14.122], [7.31, 9.97, 7.226], [1.206, 6.715, 10.214], [10.529, 7.504, 11.091], [4.71, 5.647, 6.354], [8.632, 3.421, 10.304], [0.608, 2.029, 8.0], [0.932, 1.259, 5.49], [1.093, 0.692, 10.195], [3.703, 7.352, 8.032], [3.844, 5.029, 11.102], [5.804, 9.42, 7.294], [5.393, 3.038, 10.786], [7.703, 3.699, 14.319], [8.168, 1.87, 6.845], [10.485, 1.514, 9.384], [9.794, 10.191, 6.722], [10.129, 0.978, 12.559], [7.773, 2.395, 11.21], [5.583, 6.561, 12.635], [0.265, 6.257, 5.601], [1.03, 7.616, 7.674], [5.348, 8.243, 6.226], [2.071, 10.156, 7.144], [5.714, 8.797, 8.798], [7.937, 3.423, 7.218], [10.114, 2.811, 10.236], [8.584, 0.428, 7.468], [2.638, 1.099, 10.434], [4.07, 3.73, 10.168], [5.508, 7.46, 13.993], [6.418, 3.913, 7.041], [10.377, 4.962, 6.508], [2.784, 7.264, 5.616], [4.343, 7.502, 10.585], [3.023, 6.721, 12.916], [8.614, 4.853, 11.04], [0.878, 2.282, 14.49], [0.256, 6.779, 8.839], [6.341, 2.451, 11.966], [10.028, 6.554, 12.301], [2.973, 2.084, 6.92], [9.589, 7.574, 9.71], [0.846, 8.879, 5.274], [8.387, 5.065, 13.724], [8.918, 4.305, 6.263], [10.189, 2.375, 13.437], [3.392, 1.386, 24.696], [10.012, 8.384, 23.233], [5.878, 3.135, 22.933], [8.206, 6.186, 20.675], [5.876, 6.634, 22.94], [7.482, 9.857, 19.28], [3.216, 4.192, 14.119], [7.46, 3.905, 15.875], [8.156, 7.912, 17.081], [4.869, 8.903, 13.697], [0.626, 10.132, 22.94], [9.357, 6.593, 19.062], [0.624, 6.635, 22.946], [3.626, 6.789, 20.602], [7.725, 1.535, 20.492], [2.099, 3.135, 24.325], [2.011, 0.954, 15.412], [8.64, 4.883, 24.701], [8.601, 3.14, 22.737], [7.084, 7.683, 14.528], [5.885, 2.308, 18.506], [3.354, 3.141, 22.741], [-0.069, 9.61, 19.292], [10.011, 4.884, 23.23], [2.599, 3.887, 20.403], [8.922, 2.92, 18.208], [0.596, 7.526, 19.968], [3.786, 2.756, 17.82], [5.876, 10.133, 22.937], [4.332, 7.251, 18.768], [9.781, 4.859, 21.164], [3.352, 10.132, 22.744], [3.39, 4.884, 24.699], [8.598, 6.633, 22.744], [2.098, 6.633, 24.329], [3.555, 10.051, 20.55], [0.469, 0.721, 16.993], [9.012, 10.209, 20.578], [2.098, 10.133, 24.328], [9.167, 3.105, 20.314], [8.64, 1.387, 24.691], [8.639, 8.384, 24.703], [7.347, 10.132, 24.325], [9.566, 8.217, 21.151], [10.015, 1.384, 23.224], [6.199, 4.883, 24.75], [3.349, 6.633, 22.743], [7.349, 3.135, 24.321], [3.389, 8.383, 24.698], [4.764, 1.385, 23.226], [6.201, 1.386, 24.751], [0.949, 4.882, 24.757], [4.558, 6.07, 17.104], [7.347, 6.633, 24.328], [3.141, 2.15, 19.653], [6.964, 4.002, 17.776], [0.952, 1.385, 24.751], [0.949, 8.386, 24.76], [6.199, 8.385, 24.753], [10.094, 1.369, 21.081], [4.631, 8.494, 21.176], [4.991, 1.015, 21.046], [4.761, 4.884, 23.225], [8.601, 10.13, 22.742], [6.508, 6.037, 17.698], [5.2, 8.473, 16.788], [0.627, 3.136, 22.937], [4.762, 8.382, 23.227], [0.979, 5.588, 14.258], [6.402, 8.225, 18.468], [7.896, 10.128, 15.902], [2.563, 10.094, 18.738], [9.191, 9.301, 13.787], [2.342, 9.436, 16.359], [2.623, 5.969, 16.19], [1.96, 2.761, 16.875], [0.258, 3.254, 17.621], [4.736, 6.498, 15.05], [2.624, 5.691, 14.448], [8.396, 8.645, 15.307], [6.72, 7.29, 20.142], [5.024, 4.104, 16.915], [3.67, 1.059, 14.268], [1.779, 5.913, 20.34], [3.914, 9.736, 17.298], [6.22, 0.932, 19.676], [2.179, 8.455, 20.686], [10.373, 4.99, 17.042], [4.399, 0.093, 13.025], [6.445, 3.356, 13.329], [3.285, 4.564, 18.676], [7.567, 4.45, 19.828], [5.037, 9.936, 18.981], [4.27, 4.935, 21.101], [9.966, 7.764, 15.598], [9.906, 6.729, 17.279], [0.646, 3.389, 19.369], [8.754, 2.464, 14.193], [1.029, 9.754, 17.784]]}, "run_times": ["melt and quench of 2 cells with the learned potential PET-MAD, 64 runs (171 atoms): 2,274 to 5,690 s each on 4 vCPUs (AMD EPYC, Intel Xeon).", "r²SCAN relaxation, 128 runs (171 atoms): 137 to 883 s each on 16 vCPUs (AMD EPYC, Intel Xeon).", "HSE06 single point, 3 runs (171 atoms): 1,009 to 1,162 s each on 16 vCPUs (AMD EPYC)."]}